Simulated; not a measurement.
{"formula": "BaSrF4", "space_group": "I4_1/amd", "property": "phonon spectrum", "method": {"name": "harmonic phonons by finite displacements in r²SCAN", "program": "The DFT code for the forces and phonopy 4.13 for the interpolation, with our own scripts for the force constants and sums", "known_error": "In our tests of r²SCAN on insulators without moments, the highest optical frequency at Γ, without any longitudinal shift, was typically 1.3% from the measured one (91 crystals) and the entropy at 298 K 1.2% (62), with nine in ten within about 6 and 4%, but one soft polar mode was 30% too low."}, "notes": ["The force constants are from frozen waves at 4 distinct wavevectors, on a superlattice that is at least 12 Å across.", "The LO–TO splitting is from Born charges and ε∞ found by perturbation theory with r²SCAN.", "The optical frequencies at Γ are without the shift of the longitudinal modes.", "The sums over the modes are given whether or not the crystal survives to each temperature, and leave out anharmonicity and thermal expansion.", "An instability between the calculated wavevectors could be missed, as could a weak one to a uniform strain.", "The Debye temperature is that of a Debye spectrum with the same mean frequency, and can lie far from the usual one, which rests on the sound waves.", "The dispersion's lines are in the reciprocal axes of the conventional cell, and run from Γ up to the wave that doubles the primitive cell. A point with * is interpolated, which is least sure for the lowest branches, and can make a real mode imaginary. At ζ = 0 the longitudinal modes have their shift for that direction.", "Wavevectors q are in the reciprocal axes of the conventional cell.", "The remaining notes are on the crystal's structure and ground state.", "The gap of a halide in r²SCAN is typically 25 to 35% too narrow, by our tests."], "structure": {"origin_choice": 2, "cell": {"a": 6.012, "c": 11.922}, "sites": [["Ba", "4a", 0, 0.75, 0.125], ["Sr", "4b", 0, 0.25, 0.375], ["F", "16f", 0.2665, 0, 0]], "relaxed_in": "r²SCAN", "starting_structure": "a calculated one from the Alexandria database"}, "values": {"has_imaginary_modes": false, "highest_frequency_cm-1": 363, "optical_frequencies_at_gamma_cm-1": [105, 105, 111, 115, 142, 148, 148, 152, 152, 164, 166, 174, 179, 181, 183, 183, 198, 200, 200, 223, 223, 227, 227, 256, 256, 263, 271, 271, 272, 283, 316, 327, 335], "highest_longitudinal_frequency_at_gamma_cm-1": 363, "frequencies_at_zone_boundary_cm-1": {"q = (0, 0, 1)": [66, 66, 68, 68, 102, 102, 111, 111, 130, 130, 152, 152, 178, 178, 182, 182, 182, 182, 196, 196, 196, 196, 220, 220, 257, 257, 257, 257, 259, 259, 271, 271, 337, 337, 350, 350], "q = (1/2, 0, 1/2)": [67, 72, 78, 86, 90, 107, 124, 126, 138, 142, 143, 161, 172, 177, 184, 187, 191, 196, 202, 205, 208, 217, 219, 220, 239, 247, 254, 255, 260, 269, 273, 279, 316, 320, 340, 341], "q = (1/2, 1/2, 0)": [73, 73, 78, 78, 83, 83, 108, 108, 148, 148, 168, 168, 183, 183, 205, 205, 210, 210, 217, 217, 226, 226, 231, 231, 238, 238, 244, 244, 266, 266, 270, 270, 301, 301, 323, 323]}, "dispersion_cm-1": {"(ζ, 0, 0)": {"ζ = 0": [0, 0, 0, 105, 105, 111, 115, 142, 148, 148, 152, 152, 164, 166, 174, 179, 181, 183, 183, 198, 200, 223, 223, 225, 227, 256, 256, 263, 271, 271, 272, 283, 316, 327, 335, 363], "ζ = 1/2*": [65, 66, 81, 83, 101, 110, 115, 121, 141, 148, 151, 156, 159, 174, 185, 189, 189, 195, 201, 215, 216, 217, 224, 225, 228, 238, 255, 259, 262, 270, 275, 278, 318, 323, 324, 352], "ζ = 1": [66, 66, 68, 68, 102, 102, 111, 111, 130, 130, 152, 152, 178, 178, 182, 182, 182, 182, 196, 196, 196, 196, 220, 220, 257, 257, 257, 257, 259, 259, 271, 271, 337, 337, 350, 350]}, "(ζ, ζ, 0)": {"ζ = 0": [0, 0, 0, 105, 105, 111, 115, 142, 148, 148, 152, 152, 164, 166, 174, 179, 181, 183, 183, 198, 200, 223, 223, 225, 227, 256, 256, 263, 271, 271, 272, 283, 316, 327, 335, 363], "ζ = 1/4*": [48, 48, 86, 90, 91, 106, 108, 120, 143, 146, 160, 163, 168, 189, 190, 191, 192, 193, 194, 196, 206, 223, 230, 230, 233, 245, 254, 262, 265, 268, 268, 278, 312, 320, 325, 348], "ζ = 1/2": [73, 73, 78, 78, 83, 83, 108, 108, 148, 148, 168, 168, 183, 183, 205, 205, 210, 210, 217, 217, 226, 226, 231, 231, 238, 238, 244, 244, 266, 266, 270, 270, 301, 301, 323, 323]}, "(0, 0, ζ)": {"ζ = 0": [0, 0, 0, 105, 105, 111, 115, 142, 148, 148, 152, 152, 164, 166, 174, 179, 181, 183, 183, 200, 200, 223, 223, 227, 227, 256, 256, 263, 269, 271, 271, 283, 316, 327, 335, 361], "ζ = 1/2*": [35, 35, 65, 93, 93, 108, 113, 124, 124, 150, 160, 166, 172, 173, 173, 177, 185, 185, 188, 195, 195, 202, 202, 248, 248, 252, 257, 257, 261, 271, 271, 272, 327, 334, 340, 358], "ζ = 1": [66, 66, 68, 68, 102, 102, 111, 111, 130, 130, 152, 152, 178, 178, 182, 182, 182, 182, 196, 196, 196, 196, 220, 220, 257, 257, 257, 257, 259, 259, 271, 271, 337, 337, 350, 350]}}, "density_of_states": {"bin_width_cm-1": 20, "percent_of_modes": [0, 1, 2, 5, 7, 6, 3, 7, 7, 13, 11, 6, 10, 11, 0, 3, 6, 2, 0]}, "mean_frequency_cm-1": 197, "mean_frequency_by_element_cm-1": {"Ba": 114, "Sr": 140, "F": 232}, "debye_temperature_of_the_mean_frequency_K": 378, "widest_gap_cm-1": 18, "branch_groups": [{"branches": 32, "range_cm-1": [0, 283], "kinetic_energy_percent": {"F": 63, "Ba": 18, "Sr": 18}}, {"branches": 4, "range_cm-1": [301, 363], "kinetic_energy_percent": {"F": 92}}], "zero_point_energy_meV_per_atom": 36.7, "vibrational_free_energy_meV_per_atom": {"50 K": 36, "100 K": 34, "200 K": 18, "298 K": -8, "600 K": -129, "1000 K": -350}, "vibrational_entropy_J_per_K_mol_atoms": {"50 K": 2.3, "100 K": 8.7, "200 K": 20.8, "298 K": 29.6, "600 K": 46.3, "1000 K": 58.9}, "isochoric_heat_capacity_J_per_K_mol_atoms": {"50 K": 5.1, "100 K": 13.6, "200 K": 20.8, "298 K": 22.9, "600 K": 24.4, "1000 K": 24.8}, "isochoric_specific_heat_at_298_K_J_per_g_K": 0.457, "mean_on_site_force_constant_N_per_m": {"Ba": 129, "Sr": 116, "F": 64}, "rms_displacement_along_one_axis_at_298_K_Å": {"Ba": 0.087, "Sr": 0.087, "F": 0.108}, "rms_displacement_along_one_axis_at_0_K_Å": {"Ba": 0.036, "Sr": 0.04, "F": 0.065}, "rms_displacement_by_axis_at_298_K_Å": {"Ba": {"c": 0.089, "perpendicular to c": 0.086}, "Sr": {"c": 0.087, "perpendicular to c": 0.087}, "F": {"c": 0.109, "perpendicular to c": 0.108}}}, "ground_state": {"method": "r²SCAN", "program": "dft", "energy_above_hull_meV_per_atom": 14, "magnetic_order": "none"}, "notes_on_the_results": {"notes": ["The zone's boundary is listed only where a wave doubles the cell. The softest mode there has 62% of its kinetic energy on Ba, 20% on F and 19% on Sr, and moves the atoms mostly perpendicular to c. Ba moves furthest."]}, "run_times": {"this_property": ["r²SCAN single point, 9 runs (12 atoms, 4×4×4 k-mesh): 9 to 16 s each on 4 vCPUs (AMD EPYC), summing to 2.2 min.", "r²SCAN single point, 18 runs (24 atoms, 32 k-points): 5 to 13 s each on 16 vCPUs (AMD EPYC), summing to 3.1 min.", "r²SCAN DFPT permittivity and Born charges with their ground state (12 atoms, 75 k-points, further k-points of its own for the field's response): 10 s on 16 vCPUs (AMD EPYC).", "phonopy, phonon spectrum and thermal properties from given force constants (12 atoms): 3 s on 4 vCPUs (AMD EPYC).", "phonopy, phonon density of states from given force constants (12 atoms): 3 s on 4 vCPUs (AMD EPYC).", "phonopy, phonon dispersion from given force constants (12 atoms): 2 s on 4 vCPUs (AMD EPYC).", "Together these used 62 vCPU-minutes."]}}